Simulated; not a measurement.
{"fragment": "CH3N(CH2)CH3", "formula": "C3H8N", "face": "Al₃Ti(110)", "about": "Part of a network of reactions for the thermal atomic layer deposition of Al3Ti on itself. The slab was cut from the crystal at rev-vdW-DF2's lattice (a = 3.833, c = 8.610 Å), and is 8.1 Å thick, with its lowest 57% of atoms held and Al outermost. In rev-vdW-DF2 it had the lowest surface energy of 23 endings of 9 low-index faces that aren't polar, each in its smallest cell, at chemical potentials midway between those of the film's equilibria with its two neighbouring solids. In rev-vdW-DF2's tests of this slab with Cl, CO and an adatom, a finer k-mesh than the energies' moved an energy of adsorption by up to 0.03 eV (1.9%), a wider cell (where the site was the same) by 0.007 eV (0.5%), and more held layers by 0.07 eV (4.5%), where the percentages are of those energies' mean size.", "method": "Plane-wave PAW DFT. rev-vdW-DF2 made the structures and vibrations, from starts that learned potentials proposed, and r²SCAN+rVV10, optB88-vdW and RPBE are single points on those structures. optB88-vdW is close kin to rev-vdW-DF2, so their agreement shows little, and RPBE has no dispersion, so it binds large fragments too weakly. A star marks what is adsorbed. Each fragment is alone in its cell on a clean face, where a film that grows is crowded and rough. Energies are electronic, with no zero-point energy unless they say so. The slab is Al66Ti18, with its lowest 48 atoms held, in a cell of 1.40 nm² by 25 Å, with a dipole correction. Its k-mesh is 2×2 shifted for structures and 3×3 shifted for energies, which are extrapolated from a Gaussian smearing of 0.2 eV. Each energy had a search for lower electronic states. rev-vdW-DF2's also tested for a magnet, and the other methods have spin only where it found one. Free molecules and solids were relaxed in rev-vdW-DF2 too, in cells and meshes of their own, and each method has one cutoff for them and the slab. Atoms count as bonded within 1.22 times the sum of their covalent radii plus 0.1 Å, and hollows of different stacking aren't told apart. Wavenumbers are with the slab held still, so by the reduced mass the stretch of a bond to one of its atoms is too low, by up to about half where that atom is much the lighter.", "search": "The learned potential PET-MAD relaxed 112 starts, which were made by docking it at random sites. It then tried 64 changes to the lowest. Another learned potential relaxed 144 more starts. DFT relaxed 2 of the proposed structures.", "known_errors": ["Against 9 binding energies of H, O and small molecules on Ru, Rh and Ir, derived from measurements, the mean absolute error was 0.33 eV (29% of the mean size) in rev-vdW-DF2, 0.49 (43%) in r²SCAN+rVV10, 0.33 (29%) in optB88-vdW and 0.29 (25%) in RPBE. In rev-vdW-DF2, all of them were too strong. RPBE's error is mostly that of NH₃ and two alkanes, which it binds too weakly or not at all. In rev-vdW-DF2, 7 differences between them of over 0.2 eV (0.61 on average) were 25% off, and 100% had the right sign. So rev-vdW-DF2 missed our pass mark (0.2 eV and 25%, with differences under 50% off and 85% right in sign). Trends between faces are barely tested. No measured case had a halogen, a precursor or a large ligand, or was on Mo or a compound.", "A random 75 early fragments were searched again, about three times as hard and from another seed. In rev-vdW-DF2 that found a state over 0.1 eV lower (3% of a mean formation energy) in 6 of them, by at most 0.8 eV. The larger ones among them had had about 50 to 65 starts on PET-MAD, where later ones have 112."], "formation_energy_eV": {"reaction": "3 CH4(g) + NH3(g) → CH3N(CH2)CH3* + 3.5 H2(g)", "rev-vdW-DF2": 2.02, "r²SCAN+rVV10": 2.33, "optB88-vdW": 1.93, "RPBE": 3.37, "range": "1.44 eV, 60% of their mean size (0.40 eV without RPBE)", "signs": "agree"}, "in_rev-vdW-DF2": {"bonded": "C to 1 Al; N to 1 Al", "bonds_to_the_slab_Å": {"C1–Al(s)": [2.06], "N4–Al(s)": [2.07]}, "own_bonds_Å": {"C1–N4": 1.51, "N4–C5": 1.48, "N4–C9": 1.48}, "bader_charge_e": -0.82, "bader_charges_e": {"C1": -0.35, "N4": -1.14, "C5": 0.28, "C9": 0.29}, "work_function_eV": {"clean": 4.3, "with_it": 3.75}, "largest_move_of_a_slab_atom_Å": 0.17, "poses_and_their_eV_above_it_on_the_structures_mesh": [["C to 1 Al; N to 1 Al", 0.0], ["C to 1 Al; N to 1 Al", 0.02]], "structure_Å": "C1 0.00 0.00 2.03; H2 0.10 1.09 2.15; H3 0.52 -0.48 2.87; N4 -1.47 -0.34 2.09; C5 -1.64 -1.70 2.66; H6 -1.30 -1.71 3.71; H7 -1.04 -2.41 2.08; H8 -2.70 -2.00 2.61; C9 -2.22 0.63 2.91; H10 -2.14 1.63 2.45; H11 -3.29 0.35 2.93; H12 -1.82 0.66 3.93; Al(s) 0.78 -0.38 0.16; Al(s) -2.01 -0.37 0.09"}, "run_times": ["a search for a fragment's poses with the learned potential PET-MAD (96 atoms): 471 s on 16 vCPUs (AMD EPYC).", "relaxations with a learned potential, and not DFT (96 atoms): 23 s on one shared H100.", "rev-vdW-DF2 relaxation of a slab, 3 runs (84 to 96 atoms): 22 to 82 s each on 16 vCPUs (AMD EPYC, Intel Xeon).", "rev-vdW-DF2 single point on a slab, with a search for lower electronic states, 3 runs (84 to 96 atoms): 16 to 438 s each on 16 vCPUs (AMD EPYC, Intel Xeon).", "r²SCAN+rVV10 single point on a slab, with a search for lower electronic states, 2 runs (84 to 96 atoms): 87 to 170 s each on 16 vCPUs (AMD EPYC).", "optB88-vdW single point on a slab, with a search for lower electronic states, 2 runs (84 to 96 atoms): 23 to 144 s each on 16 vCPUs (AMD EPYC, Intel Xeon).", "RPBE single point on a slab, with a search for lower electronic states, 2 runs (84 to 96 atoms): 21 to 28 s each on 16 vCPUs (AMD EPYC).", "rev-vdW-DF2 force constants of an adsorbate by finite differences in the DFT code, 2 runs (96 atoms): 416 to 501 s each on 16 vCPUs (AMD EPYC)."]}